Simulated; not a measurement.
{"material": "IrGe on 6H-SiC(000-1)", "family": "contacts to silicon carbide", "design": {"semiconductor": "6H-SiC", "face": "(000-1)", "contact": "IrGe"}, "name": "IrGe on 6H-SiC(000-1)", "semiconductor": "6H-SiC", "semiconductor_face": "(000-1)", "contact": "IrGe", "contact_structure": "MnP type", "contact_space_group": "Pnma", "spin": "none, so any magnetic order is left out", "terminating_element": null, "segregated_element": null, "method": "Periodic cells of alternating semiconductor and contact, each with two interfaces and its own orientation of the contact, which takes the strain. The learned potential PET-MAD chose each cell's endings and arrangement. Our DFT code then relaxed all but the semiconductor's middle in r²SCAN (PAW, 480 eV). A barrier joins r²SCAN's Fermi level to the bulk's HSE06 band edges through the electrostatic potential in that middle, with spin–orbit coupling in the valence edge. It is the named face's, and the interface energy is the mean of that face's and the opposite one's. The interface energy is against the bulk semiconductor and the strained contact, whose strain energy is the learned potential's, at the chemical potentials given, which are in the middle of any range that is left free, and against the pure element for any added atoms. That with no reservoir has each cell at the potentials that favour it least, of those that the two crystals allow. A relaxation has settled once its forces are under 0.12 eV/Å and the next step promises under 0.03 eV, or once they are under 0.35 eV/Å and two steps have gained under 0.03 eV.", "check_against_measurements": {"summary": "This method failed its comparison with measurements on such contacts. Against 8 published barriers of cleanly laid or reacted contacts on bare 6H-SiC, it was 0.39 eV off (root mean square), and 0.18 eV too high on average. Seven more, on oxygen-covered 3C-SiC, were 0.71 eV too low. Over all 15, the difference between two contacts was 0.51 eV off, which is worse than the 0.41 eV of predicting none, and had the right sign in only 12 of 23 pairs that differ by 0.2 eV or more. Most compounds, and interface energies, are unchecked. The calculated gaps are 0.11 to 0.14 eV under the measured ones in Hara's thesis (Kyoto University). So these values are this method's, and aren't known to be a real contact's.", "properties": {}}, "notes": ["on this polar face the barrier is rough, as the potential's slope in the semiconductor's middle is followed in a straight line to the face", "every interface is clean and at 0 K; the search lets the outer 3 to 4 Å of each crystal mix, which for a reactive metal can take up most or all of the contact, as that may be only 11 Å thick", "the search is short and can miss the lowest arrangement, and the barriers have no image lowering or band bending", "the k-mesh is shifted to leave out the zone's centre, so states at a band's very edge aren't sampled; a negative barrier means that the Fermi level lies in the band, and its size is rough", "VASP supplied the band edges' small steps from the k-mesh to the true extrema, and the spin–orbit shift", "the search could add or remove outer atoms, so the element that meets the contact needn't be the one that usually ends this face"], "electron_barrier_eV": 1.03, "hole_barrier_eV": 1.88, "hse06_band_gap_eV": 2.91, "interface_energy_J_per_m2": 1.25, "interface_energy_with_no_reservoir_J_per_m2": 1.64, "values_are": "means over the cells", "cells_without_a_result": 0, "barrier_standard_error_eV": 0.19, "barrier_standard_error_is": "from the 0.27 eV by which such a contact's cells usually scatter", "chemical_potentials_against_the_elements_eV": {"Si": -0.36, "C": -0.36, "Ir": -0.33, "Ge": -0.33}, "cells": [{"contact_face": "(100)", "contact_strains_percent": [-0.7, -2.1], "area_angstrom2": 65.6, "formula": "C64Ge36Ir36Si72", "electron_barrier_eV": 1.0, "hole_barrier_eV": 1.91, "interface_energy_J_per_m2": 1.23, "rough_electron_barrier_at_the_opposite_face_eV": 1.42, "k_mesh": [4, 4, 1], "largest_force_eV_per_angstrom": 0.147, "relaxation_settled": true, "thickest_mixed_layer_angstrom": 0.0, "contact_atoms": 72, "contact_atoms_over_3.6_angstrom_from_the_semiconductors": 52, "structure_from_the_learned_potential": {"lattice_angstrom": [[6.153, 0.0, 0.0], [0.0, 10.658, 0.0], [0.594, -4.075, 39.577]], "species": ["Ge", "Ge", "Ge", "Ir", "Ir", "Ir", "Ir", "Ir", "Ir", "Ge", "Ge", "Ge", "Ge", "Ge", "Ge", "Si", "Si", "Si", "Si", "Si", "Si", "Si", "Si", "C", "C", "C", "C", "C", "C", "C", "C", "Si", "Si", "Si", "Si", "Si", "Si", "Si", "Si", "C", "C", "C", "C", "C", "C", "C", "C", "Si", "Si", "Si", "Si", "Si", "Si", "Si", "Si", "C", "C", "C", "C", "C", "C", "C", "C", "Si", "Si", "Si", "Si", "Si", "Si", "Si", "Si", "C", "C", "C", "C", "C", "C", "C", "C", "Si", "Si", "Si", "Si", "Si", "Si", "Si", "Si", "C", "C", "C", "C", "C", "C", "C", "C", "Si", "Si", "Si", "Si", "Si", "Si", "Si", "Si", "C", "C", "C", "C", "C", "C", "C", "C", "Si", "Si", "Si", "Si", "Si", "Si", "Si", "Si", "C", "C", "C", "C", "C", "C", "C", "C", "Si", "Si", "Si", "Si", "Si", "Si", "Si", "Si", "C", "C", "C", "C", "C", "C", "C", "C", "Si", "Si", "Si", "Si", "Si", "Si", "Si", "Si", "Ir", "Ir", "Ir", "Ir", "Ir", "Ir", "Ge", "Ge", "Ge", "Ge", "Ge", "Ge", "Ir", "Ir", "Ir", "Ir", "Ir", "Ir", "Ge", "Ge", "Ge", "Ge", "Ge", "Ge", "Ir", "Ir", "Ir", "Ir", "Ir", "Ir", "Ge", "Ge", "Ge", "Ge", "Ge", "Ge", "Ir", "Ir", "Ir", "Ir", "Ir", "Ir", "Ge", "Ge", "Ge", "Ge", "Ge", "Ge", "Ir", "Ir", "Ir", "Ir", "Ir", "Ir", "Ge", "Ge", "Ge"], "cartesian_positions_angstrom": [[2.019, 3.443, -15.327], [2.014, 0.124, -15.319], [2.036, 7.108, -15.254], [3.315, 8.995, -14.249], [5.918, 3.38, -14.278], [3.314, 5.222, -14.226], [5.915, 10.856, -14.251], [6.019, 7.112, -12.937], [3.23, 1.775, -12.886], [1.17, 9.226, -12.841], [1.154, 4.98, -12.841], [0.758, 1.802, -12.689], [3.594, 7.117, -12.67], [4.349, 10.29, -12.526], [4.372, 3.904, -12.528], [6.135, 7.11, -10.574], [3.096, 1.776, -10.528], [1.515, 9.749, -10.422], [1.515, 4.471, -10.42], [0.056, 1.777, -10.373], [3.086, 7.104, -10.348], [4.614, 9.804, -10.283], [4.6, 4.416, -10.283], [6.138, 8.86, -9.777], [1.585, 0.864, -9.776], [1.518, 6.249, -9.8], [4.632, 6.211, -9.767], [3.03, 3.539, -9.764], [4.636, 0.939, -9.744], [0.014, 3.554, -9.734], [3.064, 8.884, -9.752], [1.556, 0.878, -7.884], [1.528, 6.228, -7.894], [6.152, 8.874, -7.881], [4.622, 6.22, -7.872], [3.057, 3.546, -7.874], [4.623, 0.91, -7.862], [0.007, 3.552, -7.848], [3.07, 8.885, -7.856], [0.008, 10.656, -7.26], [3.07, 5.333, -7.269], [4.613, 7.993, -7.251], [1.534, 7.995, -7.249], [0.005, 5.333, -7.25], [3.09, 0.003, -7.245], [4.609, 2.679, -7.242], [1.536, 2.651, -7.241], [6.156, 5.331, -5.35], [1.537, 7.993, -5.35], [0.004, -0.0, -5.356], [1.539, 2.66, -5.346], [3.075, 5.331, -5.361], [4.616, 7.993, -5.351], [3.082, 10.66, -5.348], [4.614, 2.67, -5.346], [4.614, 6.216, -4.724], [6.153, 8.882, -4.722], [4.619, 0.89, -4.722], [6.155, 3.554, -4.72], [1.54, 6.218, -4.722], [3.077, 8.881, -4.722], [1.54, 0.886, -4.72], [3.074, 3.556, -4.721], [4.615, 6.217, -2.831], [6.153, 8.882, -2.831], [4.615, 0.888, -2.831], [6.153, 3.553, -2.831], [1.538, 6.217, -2.831], [3.077, 8.882, -2.831], [1.538, 0.888, -2.831], [3.077, 3.553, -2.831], [3.077, 7.105, -2.204], [4.615, 9.77, -2.204], [3.077, 1.776, -2.204], [4.615, 4.441, -2.204], [6.153, 7.105, -2.204], [1.538, 9.77, -2.204], [6.153, 1.776, -2.204], [1.538, 4.441, -2.204], [3.077, 7.105, -0.317], [4.615, 9.77, -0.317], [3.077, 1.776, -0.317], [4.615, 4.441, -0.317], [6.153, 7.105, -0.317], [1.538, 9.77, -0.317], [6.153, 1.776, -0.317], [1.538, 4.441, -0.317], [6.153, 5.329, 0.307], [1.538, 7.993, 0.307], [0.0, 0.0, 0.307], [1.538, 2.664, 0.307], [3.077, 5.329, 0.307], [4.615, 7.993, 0.307], [3.077, 10.658, 0.307], [4.615, 2.664, 0.307], [6.153, 5.329, 2.2], [1.538, 7.993, 2.2], [0.0, 0.0, 2.2], [1.538, 2.664, 2.2], [3.077, 5.329, 2.2], [4.615, 7.993, 2.2], [3.077, 10.658, 2.2], [4.615, 2.664, 2.2], [3.077, 7.105, 2.831], [4.615, 9.77, 2.831], [3.077, 1.776, 2.831], [4.615, 4.441, 2.831], [6.153, 7.105, 2.831], [1.538, 9.77, 2.831], [6.153, 1.776, 2.831], [1.538, 4.441, 2.831], [3.062, 7.091, 4.727], [4.6, 9.765, 4.697], [3.079, 1.791, 4.72], [4.634, 4.436, 4.725], [6.145, 7.098, 4.71], [1.539, 9.778, 4.7], [6.159, 1.767, 4.724], [1.548, 4.442, 4.736], [4.612, 6.204, 5.355], [6.151, 8.885, 5.278], [4.6, 0.88, 5.324], [6.175, 3.537, 5.375], [1.512, 6.213, 5.388], [3.059, 8.874, 5.329], [1.556, 0.894, 5.358], [3.102, 3.574, 5.383], [-0.005, 8.898, 7.129], [4.6, 0.862, 7.198], [3.041, 8.859, 7.21], [4.592, 6.216, 7.25], [0.04, 3.513, 7.277], [1.576, 0.882, 7.26], [3.147, 3.606, 7.293], [1.474, 6.224, 7.305], [4.617, 8.005, 7.732], [0.013, 0.001, 7.742], [4.663, 2.608, 7.877], [1.476, 8.023, 7.859], [1.645, 2.671, 7.895], [3.073, 10.597, 7.9], [6.088, 5.266, 7.944], [3.034, 5.439, 7.947], [4.867, 8.329, 9.534], [5.791, 10.625, 9.564], [2.097, 2.804, 9.72], [4.896, 2.252, 9.765], [1.143, 8.162, 9.749], [5.856, 5.003, 9.844], [3.187, 10.291, 9.817], [3.004, 5.867, 9.88], [3.896, 4.045, 10.922], [3.21, 8.071, 11.038], [1.042, 6.301, 11.234], [3.142, 1.418, 11.29], [0.507, 3.135, 11.308], [1.061, 10.047, 11.29], [5.663, 8.308, 12.24], [5.616, 1.115, 12.303], [5.673, 4.922, 12.632], [2.485, 3.036, 13.138], [2.618, 6.578, 13.147], [2.666, 10.151, 13.141], [3.986, 8.367, 14.056], [3.848, 4.761, 14.125], [0.224, 2.973, 14.127], [0.262, 6.711, 14.118], [3.95, 1.282, 14.129], [0.298, 10.121, 14.098], [1.524, 4.815, 15.189], [1.688, 8.406, 15.176], [1.626, 1.229, 15.186], [4.687, 3.009, 15.941], [4.69, 6.599, 15.899], [4.731, 10.15, 15.862], [3.35, 4.812, 16.908], [3.388, 8.394, 16.922], [3.36, 1.226, 16.945], [0.846, 3.02, 16.945], [0.861, 6.603, 16.906], [0.869, 10.149, 16.937], [5.668, 4.813, 17.972], [5.684, 8.374, 17.986], [5.662, 1.252, 18.0], [2.582, 3.034, 18.691], [2.601, 6.574, 18.675], [2.604, 10.152, 18.714], [3.927, 4.796, 19.733], [3.927, 8.354, 19.735], [3.925, 1.283, 19.761], [0.276, 3.039, 19.785], [0.286, 6.569, 19.707], [0.287, 10.16, 19.723], [1.63, 4.806, 20.796], [1.61, 8.358, 20.741], [1.623, 1.27, 20.811], [4.712, 3.04, 21.554], [4.709, 6.577, 21.473], [4.703, 10.148, 21.482], [3.365, 4.836, 22.547], [3.335, 8.362, 22.57], [3.366, 1.242, 22.561], [0.884, 3.04, 22.677], [0.861, 6.611, 22.496], [0.858, 10.116, 22.492], [5.731, 4.84, 23.634], [5.588, 8.359, 23.558], [5.736, 1.236, 23.641]]}, "structure_relaxed_in_r2scan": {"lattice_angstrom": [[6.153, 0.0, 0.0], [0.0, 10.658, 0.0], [0.605, -4.099, 39.506]], "species": ["Ge", "Ge", "Ge", "Ir", "Ir", "Ir", "Ir", "Ir", "Ir", "Ge", "Ge", "Ge", "Ge", "Ge", "Ge", "Si", "Si", "Si", "Si", "Si", "Si", "Si", "Si", "C", "C", "C", "C", "C", "C", "C", "C", "Si", "Si", "Si", "Si", "Si", "Si", "Si", "Si", "C", "C", "C", "C", "C", "C", "C", "C", "Si", "Si", "Si", "Si", "Si", "Si", "Si", "Si", "C", "C", "C", "C", "C", "C", "C", "C", "Si", "Si", "Si", "Si", "Si", "Si", "Si", "Si", "C", "C", "C", "C", "C", "C", "C", "C", "Si", "Si", "Si", "Si", "Si", "Si", "Si", "Si", "C", "C", "C", "C", "C", "C", "C", "C", "Si", "Si", "Si", "Si", "Si", "Si", "Si", "Si", "C", "C", "C", "C", "C", "C", "C", "C", "Si", "Si", "Si", "Si", "Si", "Si", "Si", "Si", "C", "C", "C", "C", "C", "C", "C", "C", "Si", "Si", "Si", "Si", "Si", "Si", "Si", "Si", "C", "C", "C", "C", "C", "C", "C", "C", "Si", "Si", "Si", "Si", "Si", "Si", "Si", "Si", "Ir", "Ir", "Ir", "Ir", "Ir", "Ir", "Ge", "Ge", "Ge", "Ge", "Ge", "Ge", "Ir", "Ir", "Ir", "Ir", "Ir", "Ir", "Ge", "Ge", "Ge", "Ge", "Ge", "Ge", "Ir", "Ir", "Ir", "Ir", "Ir", "Ir", "Ge", "Ge", "Ge", "Ge", "Ge", "Ge", "Ir", "Ir", "Ir", "Ir", "Ir", "Ir", "Ge", "Ge", "Ge", "Ge", "Ge", "Ge", "Ir", "Ir", "Ir", "Ir", "Ir", "Ir", "Ge", "Ge", "Ge"], "cartesian_positions_angstrom": [[2.093, 3.456, -15.258], [2.081, 0.071, -15.234], [1.944, 7.103, -15.253], [3.345, 8.856, -14.251], [5.99, 3.536, -14.261], [3.332, 5.334, -14.227], [5.986, 10.657, -14.225], [6.073, 7.108, -12.958], [3.121, 1.793, -12.959], [1.25, 9.16, -12.773], [1.211, 5.028, -12.777], [0.667, 1.792, -12.729], [3.676, 7.112, -12.59], [4.291, 10.322, -12.571], [4.351, 3.888, -12.569], [6.142, 7.106, -10.552], [3.081, 1.779, -10.538], [1.525, 9.73, -10.396], [1.518, 4.48, -10.394], [0.052, 1.778, -10.378], [3.094, 7.102, -10.309], [4.596, 9.8, -10.308], [4.6, 4.409, -10.303], [6.13, 8.858, -9.774], [1.578, 0.861, -9.785], [1.519, 6.252, -9.768], [4.644, 6.202, -9.748], [3.034, 3.535, -9.762], [4.623, 0.933, -9.761], [0.014, 3.553, -9.733], [3.069, 8.878, -9.716], [1.557, 0.875, -7.889], [1.529, 6.226, -7.877], [6.146, 8.87, -7.88], [4.63, 6.21, -7.861], [3.055, 3.54, -7.874], [4.619, 0.913, -7.876], [0.008, 3.546, -7.853], [3.072, 8.882, -7.842], [0.003, 10.655, -7.264], [3.071, 5.326, -7.258], [4.613, 7.987, -7.237], [1.531, 7.993, -7.236], [0.008, 5.322, -7.234], [3.09, 0.002, -7.24], [4.61, 2.675, -7.238], [1.535, 2.645, -7.237], [6.156, 5.326, -5.347], [1.534, 7.994, -5.348], [0.002, -0.001, -5.362], [1.538, 2.657, -5.35], [3.075, 5.325, -5.358], [4.615, 7.988, -5.348], [3.08, 10.659, -5.351], [4.612, 2.666, -5.35], [4.614, 6.214, -4.717], [6.151, 8.883, -4.718], [4.618, 0.888, -4.719], [6.154, 3.55, -4.716], [1.539, 6.218, -4.717], [3.077, 8.881, -4.717], [1.54, 0.885, -4.717], [3.074, 3.551, -4.717], [4.615, 6.217, -2.831], [6.153, 8.882, -2.831], [4.615, 0.888, -2.831], [6.153, 3.553, -2.831], [1.538, 6.217, -2.831], [3.077, 8.882, -2.831], [1.538, 0.888, -2.831], [3.077, 3.553, -2.831], [3.077, 7.105, -2.204], [4.615, 9.77, -2.204], [3.077, 1.776, -2.204], [4.615, 4.441, -2.204], [6.153, 7.105, -2.204], [1.538, 9.77, -2.204], [6.153, 1.776, -2.204], [1.538, 4.441, -2.204], [3.077, 7.105, -0.317], [4.615, 9.77, -0.317], [3.077, 1.776, -0.317], [4.615, 4.441, -0.317], [6.153, 7.105, -0.317], [1.538, 9.77, -0.317], [6.153, 1.776, -0.317], [1.538, 4.441, -0.317], [6.153, 5.329, 0.307], [1.538, 7.993, 0.307], [0.0, 0.0, 0.307], [1.538, 2.664, 0.307], [3.077, 5.329, 0.307], [4.615, 7.993, 0.307], [3.077, 10.658, 0.307], [4.615, 2.664, 0.307], [6.153, 5.329, 2.2], [1.538, 7.993, 2.2], [0.0, 0.0, 2.2], [1.538, 2.664, 2.2], [3.077, 5.329, 2.2], [4.615, 7.993, 2.2], [3.077, 10.658, 2.2], [4.615, 2.664, 2.2], [3.077, 7.105, 2.831], [4.615, 9.77, 2.831], [3.077, 1.776, 2.831], [4.615, 4.441, 2.831], [6.153, 7.105, 2.831], [1.538, 9.77, 2.831], [6.153, 1.776, 2.831], [1.538, 4.441, 2.831], [3.061, 7.093, 4.718], [4.603, 9.77, 4.699], [3.076, 1.79, 4.729], [4.632, 4.432, 4.724], [6.142, 7.103, 4.706], [1.54, 9.778, 4.701], [6.162, 1.769, 4.731], [1.549, 4.442, 4.735], [4.609, 6.202, 5.333], [6.152, 8.891, 5.29], [4.602, 0.885, 5.34], [6.179, 3.538, 5.379], [1.506, 6.215, 5.375], [3.063, 8.872, 5.322], [1.552, 0.888, 5.374], [3.098, 3.572, 5.39], [-0.008, 8.901, 7.135], [4.596, 0.864, 7.218], [3.051, 8.852, 7.193], [4.585, 6.203, 7.211], [0.057, 3.518, 7.287], [1.575, 0.87, 7.289], [3.136, 3.604, 7.301], [1.467, 6.226, 7.287], [4.626, 7.98, 7.712], [-0.011, 0.01, 7.798], [4.671, 2.626, 7.884], [1.486, 8.023, 7.845], [1.661, 2.654, 7.93], [3.084, 10.575, 7.897], [6.071, 5.277, 7.933], [3.027, 5.437, 7.924], [4.874, 8.213, 9.523], [5.795, 10.409, 9.619], [2.074, 2.707, 9.792], [4.799, 2.53, 9.76], [1.227, 8.18, 9.723], [5.803, 5.081, 9.844], [3.242, 10.246, 9.791], [2.984, 5.891, 9.822], [3.746, 4.162, 11.043], [3.272, 8.057, 11.052], [1.05, 6.349, 11.183], [3.39, 1.363, 11.233], [0.39, 3.2, 11.206], [1.183, 10.038, 11.252], [5.708, 8.348, 12.235], [5.78, 1.092, 12.307], [5.718, 4.964, 12.662], [2.495, 2.938, 13.046], [2.668, 6.536, 13.143], [2.743, 10.092, 13.145], [4.057, 8.31, 14.069], [3.852, 4.66, 14.064], [0.263, 2.939, 14.033], [0.32, 6.744, 14.063], [4.007, 1.264, 14.057], [0.365, 10.051, 14.063], [1.545, 4.79, 15.138], [1.782, 8.377, 15.178], [1.678, 1.199, 15.142], [4.73, 2.961, 15.88], [4.729, 6.54, 15.859], [4.789, 10.123, 15.812], [3.367, 4.748, 16.868], [3.442, 8.364, 16.946], [3.393, 1.181, 16.919], [0.886, 2.967, 16.875], [0.922, 6.594, 16.857], [0.936, 10.089, 16.895], [5.716, 4.79, 17.91], [5.714, 8.34, 17.955], [5.703, 1.19, 17.956], [2.623, 2.991, 18.631], [2.652, 6.558, 18.623], [2.652, 10.092, 18.686], [3.988, 4.771, 19.692], [4.015, 8.308, 19.778], [3.981, 1.239, 19.737], [0.305, 3.011, 19.695], [0.342, 6.556, 19.659], [0.332, 10.089, 19.692], [1.679, 4.775, 20.734], [1.71, 8.318, 20.753], [1.659, 1.232, 20.749], [4.739, 3.006, 21.468], [4.788, 6.526, 21.457], [4.759, 10.113, 21.476], [3.392, 4.784, 22.509], [3.435, 8.306, 22.642], [3.381, 1.227, 22.528], [0.89, 3.002, 22.555], [0.959, 6.592, 22.472], [0.943, 10.046, 22.476], [5.753, 4.795, 23.535], [5.712, 8.308, 23.613], [5.749, 1.209, 23.538]]}}, {"contact_face": "(010)", "contact_strains_percent": [-2.1, -4.3], "area_angstrom2": 32.8, "formula": "C32Ge14Ir15Si36", "electron_barrier_eV": 1.06, "hole_barrier_eV": 1.84, "interface_energy_J_per_m2": 1.27, "rough_electron_barrier_at_the_opposite_face_eV": 1.52, "k_mesh": [6, 4, 1], "largest_force_eV_per_angstrom": 0.079, "relaxation_settled": true, "thickest_mixed_layer_angstrom": 0.0, "contact_atoms": 29, "contact_atoms_over_3.6_angstrom_from_the_semiconductors": 20, "structure_from_the_learned_potential": {"lattice_angstrom": [[4.615, 2.664, 0.0], [-3.077, 5.329, 0.0], [1.893, -1.864, 35.976]], "species": ["Ge", "Ge", "Ir", "Ir", "Ir", "Ir", "Ge", "Ge", "Si", "Si", "Si", "Si", "C", "C", "C", "C", "Si", "Si", "Si", "Si", "C", "C", "C", "C", "Si", "Si", "Si", "Si", "C", "C", "C", "C", "Si", "Si", "Si", "Si", "C", "C", "C", "C", "Si", "Si", "Si", "Si", "C", "C", "C", "C", "Si", "Si", "Si", "Si", "C", "C", "C", "C", "Si", "Si", "Si", "Si", "C", "C", "C", "C", "Si", "Si", "Si", "Si", "C", "C", "C", "C", "Si", "Si", "Si", "Si", "Ir", "Ir", "Ge", "Ir", "Ge", "Ir", "Ge", "Ir", "Ge", "Ir", "Ge", "Ge", "Ir", "Ir", "Ge", "Ge", "Ir", "Ir", "Ge", "Ge", "Ir"], "cartesian_positions_angstrom": [[-0.708, 5.267, -14.564], [2.656, 4.752, -14.558], [2.008, 2.36, -14.471], [-0.032, 0.569, -14.476], [0.984, 4.59, -12.803], [-1.69, 3.896, -12.809], [0.166, 2.242, -12.67], [0.48, 7.021, -12.669], [1.487, 4.486, -10.466], [-1.528, 4.375, -10.47], [0.022, 1.777, -10.347], [3.086, 1.796, -10.347], [3.053, 3.589, -9.797], [-1.521, 6.18, -9.796], [0.007, 3.546, -9.731], [1.533, 6.23, -9.73], [-1.531, 6.204, -7.885], [3.068, 3.567, -7.886], [0.002, 3.555, -7.865], [1.541, 6.22, -7.864], [4.611, 2.674, -7.257], [1.544, 2.658, -7.257], [0.002, 5.328, -7.239], [-1.539, 2.668, -7.238], [-1.538, 2.665, -5.349], [0.0, 5.33, -5.35], [-0.0, 0.005, -5.357], [1.542, 2.662, -5.357], [1.538, 6.221, -4.72], [1.538, 0.889, -4.719], [3.077, 3.552, -4.719], [0.003, 3.552, -4.72], [1.538, 6.217, -2.831], [1.538, 0.888, -2.831], [3.077, 3.553, -2.831], [0.0, 3.553, -2.831], [0.0, 7.105, -2.204], [0.0, 1.776, -2.204], [1.538, 4.441, -2.204], [-1.538, 4.441, -2.204], [0.0, 7.105, -0.317], [0.0, 1.776, -0.317], [1.538, 4.441, -0.317], [-1.538, 4.441, -0.317], [-1.538, 2.664, 0.307], [0.0, 5.329, 0.307], [0.0, 0.0, 0.307], [1.538, 2.664, 0.307], [-1.538, 2.664, 2.2], [0.0, 5.329, 2.2], [0.0, 0.0, 2.2], [1.538, 2.664, 2.2], [0.0, 7.105, 2.831], [0.0, 1.776, 2.831], [1.538, 4.441, 2.831], [-1.538, 4.441, 2.831], [-0.002, 7.104, 4.727], [0.003, 1.768, 4.713], [1.537, 4.446, 4.714], [-1.539, 4.439, 4.716], [1.542, 6.22, 5.361], [1.537, 0.878, 5.364], [3.072, 3.562, 5.346], [0.0, 3.544, 5.324], [0.004, 3.528, 7.197], [3.056, 3.573, 7.232], [1.541, 6.221, 7.26], [-1.533, 6.196, 7.268], [1.54, 2.635, 7.83], [0.018, 5.299, 7.837], [4.582, 2.681, 7.87], [-1.526, 2.683, 7.91], [0.27, 4.862, 9.653], [4.17, 2.772, 9.694], [1.571, 2.898, 9.732], [-1.321, 3.019, 9.828], [1.304, 6.293, 11.074], [0.252, 1.636, 11.208], [-0.938, 5.582, 12.125], [2.668, 2.687, 12.11], [2.815, 5.03, 12.451], [0.853, 5.873, 13.956], [1.181, 3.261, 13.957], [-1.158, 4.065, 14.008], [4.412, 2.916, 13.97], [2.683, 2.777, 15.962], [-0.889, 5.724, 15.876], [2.322, 5.268, 15.858], [0.098, 1.898, 15.747], [-1.183, 4.068, 17.683], [1.152, 3.348, 17.775], [-0.109, 0.321, 17.722], [0.858, 5.895, 17.782], [2.719, 2.728, 19.634], [-0.93, 5.646, 19.599], [2.387, 5.278, 19.603], [0.121, 1.894, 19.638]]}, "structure_relaxed_in_r2scan": {"lattice_angstrom": [[4.615, 2.664, 0.0], [-3.077, 5.329, 0.0], [1.72, -1.89, 35.993]], "species": ["Ge", "Ge", "Ir", "Ir", "Ir", "Ir", "Ge", "Ge", "Si", "Si", "Si", "Si", "C", "C", "C", "C", "Si", "Si", "Si", "Si", "C", "C", "C", "C", "Si", "Si", "Si", "Si", "C", "C", "C", "C", "Si", "Si", "Si", "Si", "C", "C", "C", "C", "Si", "Si", "Si", "Si", "C", "C", "C", "C", "Si", "Si", "Si", "Si", "C", "C", "C", "C", "Si", "Si", "Si", "Si", "C", "C", "C", "C", "Si", "Si", "Si", "Si", "C", "C", "C", "C", "Si", "Si", "Si", "Si", "Ir", "Ir", "Ge", "Ir", "Ge", "Ir", "Ge", "Ir", "Ge", "Ir", "Ge", "Ge", "Ir", "Ir", "Ge", "Ge", "Ir", "Ir", "Ge", "Ge", "Ir"], "cartesian_positions_angstrom": [[-0.709, 5.25, -14.616], [2.658, 4.747, -14.611], [1.992, 2.346, -14.464], [-0.041, 0.545, -14.454], [1.02, 4.57, -12.816], [-1.686, 3.926, -12.818], [0.147, 2.238, -12.666], [0.468, 6.997, -12.665], [1.483, 4.482, -10.457], [-1.532, 4.376, -10.458], [0.02, 1.78, -10.341], [3.088, 1.794, -10.34], [3.051, 3.587, -9.8], [-1.523, 6.18, -9.798], [0.003, 3.548, -9.726], [1.534, 6.225, -9.726], [-1.532, 6.201, -7.885], [3.065, 3.569, -7.885], [0.002, 3.555, -7.862], [1.54, 6.219, -7.862], [4.61, 2.675, -7.254], [1.544, 2.657, -7.255], [0.003, 5.329, -7.234], [-1.538, 2.669, -7.234], [-1.538, 2.665, -5.348], [0.0, 5.33, -5.348], [-0.001, 0.006, -5.356], [1.542, 2.662, -5.357], [1.538, 6.221, -4.717], [1.538, 0.888, -4.716], [3.076, 3.553, -4.717], [0.003, 3.551, -4.717], [1.538, 6.217, -2.831], [1.538, 0.888, -2.831], [3.077, 3.553, -2.831], [0.0, 3.553, -2.831], [0.0, 7.105, -2.204], [0.0, 1.776, -2.204], [1.538, 4.441, -2.204], [-1.538, 4.441, -2.204], [0.0, 7.105, -0.317], [0.0, 1.776, -0.317], [1.538, 4.441, -0.317], [-1.538, 4.441, -0.317], [-1.538, 2.664, 0.307], [0.0, 5.329, 0.307], [0.0, 0.0, 0.307], [1.538, 2.664, 0.307], [-1.538, 2.664, 2.2], [0.0, 5.329, 2.2], [0.0, 0.0, 2.2], [1.538, 2.664, 2.2], [0.0, 7.105, 2.831], [0.0, 1.776, 2.831], [1.538, 4.441, 2.831], [-1.538, 4.441, 2.831], [0.016, 7.114, 4.72], [0.005, 1.77, 4.715], [1.556, 4.438, 4.721], [-1.522, 4.447, 4.713], [1.563, 6.22, 5.333], [1.554, 0.905, 5.333], [3.087, 3.555, 5.39], [0.015, 3.54, 5.333], [0.029, 3.54, 7.209], [3.095, 3.557, 7.313], [1.575, 6.214, 7.211], [-1.5, 6.24, 7.213], [1.553, 2.667, 7.953], [0.038, 5.326, 7.751], [4.671, 2.663, 7.824], [-1.516, 2.683, 7.91], [-0.09, 5.049, 9.582], [5.064, 2.595, 9.632], [1.208, 2.916, 9.876], [-1.486, 2.905, 9.829], [1.075, 6.346, 11.016], [-0.077, 1.484, 11.219], [-1.144, 5.691, 12.335], [2.337, 2.73, 11.996], [2.514, 5.088, 12.462], [0.706, 5.868, 14.011], [0.984, 3.26, 13.988], [-1.334, 4.065, 14.089], [4.174, 2.938, 13.942], [2.504, 2.735, 15.941], [-1.059, 5.695, 15.938], [2.181, 5.243, 15.91], [-0.07, 1.862, 15.763], [-1.341, 4.028, 17.726], [0.996, 3.314, 17.778], [-0.3, 0.268, 17.725], [0.696, 5.859, 17.808], [2.543, 2.684, 19.64], [-1.092, 5.62, 19.603], [2.234, 5.241, 19.613], [-0.055, 1.851, 19.621]]}}], "notes_on_the_results": {"notes": ["the search could add or remove atoms at the chemical potentials given, as if from a reservoir, and the interface energy includes what that gained; had the two crystals been their only source, with pure elements left over, the same cells would give 1.64 J/m², or less if those elements reacted in turn"]}, "run_times": ["structure search with the learned potential PET-MAD, 2 runs (97 to 208 atoms): 554 to 650 s each on 16 vCPUs (AMD EPYC, Intel Xeon).", "r²SCAN relaxation in our DFT code, 2 runs (97 to 208 atoms): 200 to 575 s each on 16 vCPUs (Intel Xeon).", "r²SCAN single point in our DFT code (208 atoms): 1,625 s on 16 vCPUs (Intel Xeon).", "r²SCAN single point in our DFT code (97 atoms): 77 s on 16 vCPUs (Intel Xeon)."]}